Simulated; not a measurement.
{"formula": "Sc5Ni4Au", "space_group": "P4/mmm", "property": "electric field gradients and quadrupole couplings", "method": {"name": "r²SCAN", "program": "our DFT code", "known_error": "These runs use's own PAW data, which differ from the ground state's."}, "notes": ["The gradients are for atoms at rest. Vzz is the tensor's principal value of largest size. A coupling is the size of eQVzz/h, for the isotope's tabulated quadrupole moment Q (Stone, IAEA, INDC(NDS)-0833, 2021). A site's number counts its element's sites in the structure's order.", "Spin–orbit coupling is left out, which can move the gradients at and beside Au. In our tests it moved some heavy elements' by next to nothing, and Bi's in Bi₂Se₃ by over half."], "values": {"sites": {"Sc1": {"Vzz_1e21_V_per_m2": 0.64, "asymmetry": 0.0, "isotope": "45Sc", "quadrupole_coupling_size_MHz": 3.42, "highest_NQR_line_MHz": 0.732}, "Sc2": {"Vzz_1e21_V_per_m2": 0.34, "asymmetry": 0.0, "isotope": "45Sc", "quadrupole_coupling_size_MHz": 1.82, "highest_NQR_line_MHz": 0.389}, "Sc3": {"Vzz_1e21_V_per_m2": -0.11, "asymmetry": 0.0, "isotope": "45Sc", "quadrupole_coupling_size_MHz": 0.59, "highest_NQR_line_MHz": 0.126}, "Ni1": {"Vzz_1e21_V_per_m2": -0.2, "asymmetry": 0.0, "isotope": "61Ni", "quadrupole_coupling_size_MHz": 0.765, "highest_NQR_line_MHz": 0.382}, "Ni2": {"Vzz_1e21_V_per_m2": 0.32, "asymmetry": 0.0, "isotope": "61Ni", "quadrupole_coupling_size_MHz": 1.25, "highest_NQR_line_MHz": 0.624}, "Au": {"Vzz_1e21_V_per_m2": -6.54, "asymmetry": 0.0, "Vzz_axis": "along c", "isotope": "197Au", "quadrupole_coupling_size_MHz": 86.5, "highest_NQR_line_MHz": 43.3}}}, "structure": {"cell": {"a": 3.179, "c": 16.162}, "sites": [["Sc", "1a", 0, 0, 0], ["Sc", "2g", 0, 0, 0.1926], ["Sc", "2g", 0, 0, 0.3851], ["Ni", "2h", 0.5, 0.5, 0.0958], ["Ni", "2h", 0.5, 0.5, 0.2893], ["Au", "1d", 0.5, 0.5, 0.5]], "relaxed_in": "r²SCAN", "starting_structure": "a calculated one from the Alexandria database"}, "ground_state": {"method": "r²SCAN", "program": "our DFT code", "energy_above_hull_meV_per_atom": 11, "magnetic_order": "none"}, "notes_on_the_results": {"notes": ["By Löwdin's projections in our DFT code, Au's d orbitals hold 9.61 electrons, and dxy + dx²−y² − (dxz + dyz)/2 − dz² is +0.02, with z along the axis of Vzz. These counts move charge from anions to cations, so they compare only between sites with like neighbours, and to about 0.03 electron. A positive imbalance makes Vzz more positive, but uneven p orbitals, which aren't counted, often outweigh it.", "The gradient at Au is less sure than the known error says. Those of linear gold(I) were 11 to 38% too small, and those of square-planar gold(III) up to 1.9 mm/s off, most of all where the measured one is near zero.", "The gradient at Ni1 and Ni2 is less sure than the known error says. In our repeats of gradients over 0.3 × 10²¹ V/m² that passed our other checks, our DFT code's and VASP's sizes differed by over a quarter at 17 of 48 sites of Ni, against 4% of the sites of most other elements.", "At Sc1, Sc2, Sc3, Ni1 and Ni2, a coarser mesh of k-points may change the gradient by up to a quarter, or by 0.04 × 10²¹ V/m² where it is small."]}, "run_times": {"this_property": ["Our DFT code, r²SCAN single point with electric field gradients (10 atoms, 2,592 k-points): 2.7 min on 4 vCPUs (Intel Xeon).", "Our DFT code, r²SCAN single point with electric field gradients on a coarser k-mesh as a check (10 atoms, 1,176 k-points): 34 s on 4 vCPUs (Intel Xeon).", "Our DFT code, r²SCAN single point (10 atoms, 512 k-points): 33 s on 4 vCPUs (AMD EPYC).", "Together these used 15 vCPU-minutes."]}}